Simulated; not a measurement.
{"formula": "Li5Sr2Ag5", "space_group": "Pmmm", "property": "relaxed structure and formation energy", "method": {"name": "r²SCAN", "program": "dft", "known_error": "On alloys and other crystals with few anions or none in our tests, it missed measured formation enthalpies by 0.05 eV per atom and volumes by 1.5% on average. Its competing phases and elements may have used any of our builds. Put on one zero, their energies agreed within 0.13 meV per atom in nine of ten, but about one magnetic run in fifty ended in another state."}, "notes": ["A learned potential took the relaxation's first steps, and DFT finished it. No distortion of lower symmetry was looked for, except any that an order of spins or orbitals brings, so the crystal may be unstable against one.", "The hull is built from a list of measured and predicted phases of these elements, in the same method. Most of those were relaxed by a learned potential and then loosely by DFT, which in a few left the potential's cell as it was.", "In our tests the cohesive energies of 22 transition metals missed by 0.4 eV per atom on average, and a compound carries its elements' errors in proportion.", "The states at the Fermi level are averaged over about 0.1 eV.", "A label such as Li1 counts that element's sites, in the structure's order.", "The formation energy is relative to bcc Li, fcc Sr (ferromagnetic in r²SCAN, unlike the real metal; the moments lower that metal by about 8 meV per Sr atom) and fcc Ag.", "Our list of phases has no other structure of this formula, so none was compared."], "structure": {"cell": {"a": 4.594, "b": 5.595, "c": 10.077}, "sites": [["Li", "1a", 0, 0, 0], ["Li", "4u", 0, 0.2531, 0.257], ["Sr", "1d", 0.5, 0, 0.5], ["Sr", "1f", 0.5, 0.5, 0], ["Ag", "1g", 0, 0.5, 0.5], ["Ag", "2s", 0.5, 0, 0.1731], ["Ag", "2t", 0.5, 0.5, 0.3267]], "relaxed_in": "r²SCAN", "before_relaxation": {"source": "a calculated one from the Alexandria database", "space_group": "Pmmm", "cell": {"a": 4.576, "b": 5.596, "c": 10.27}, "sites": [["Li", "1a", 0, 0, 0], ["Li", "4u", 0, 0.2527, 0.2563], ["Sr", "1d", 0.5, 0, 0.5], ["Sr", "1f", 0.5, 0.5, 0], ["Ag", "1g", 0, 0.5, 0.5], ["Ag", "2s", 0.5, 0, 0.1724], ["Ag", "2t", 0.5, 0.5, 0.3221]]}}, "values": {"formation_energy_eV_per_atom": -0.186, "energy_above_hull_meV_per_atom": 12, "cohesive_energy_eV_per_atom": 2.34, "band_gap_eV": 0.0, "states_at_fermi_level_per_eV_per_atom": 0.37, "unenhanced_sommerfeld_coefficient_mJ_per_K2_per_mol_of_atoms": 0.88, "density_g_per_cm3": 4.8, "volume_Å3_per_atom": 21.58, "magnetic_order": "none", "dimensions_of_bonding": 3, "is_polar": false, "nearest_neighbours_Å": {"Li–Li": 2.76, "Li–Ag": 2.77, "Sr–Ag": 3.29}, "neighbours": {"Li1": "4 Ag at 2.88 Å, 4 Li at 2.95 Å and 4 Sr at 3.62 Å [distorted icosahedron]", "Li2": "3 Li (1 at 2.76, 1 at 2.83 and 1 at 2.95 Å), 5 Ag (2 at 2.77, 1 at 2.81 and 2 at 2.83 Å) and 4 Sr (2 at 3.64 and 2 at 3.73 Å) [icosahedron]", "Sr1": "10 Ag (2 at 3.29, 4 at 3.30 and 4 at 3.62 Å) and 8 Li at 3.64 Å", "Sr2": "6 Ag (2 at 3.29 and 4 at 3.30 Å) and 12 Li (4 at 3.62 and 8 at 3.73 Å)", "Ag1": "4 Li at 2.81 Å, 4 Ag at 2.89 Å and 4 Sr at 3.62 Å [distorted icosahedron]", "Ag2": "6 Li (4 at 2.83 and 2 at 2.88 Å), 3 Ag (2 at 3.20 and 1 at 3.49 Å) and 3 Sr (1 at 3.29 and 2 at 3.30 Å)", "Ag3": "4 Li at 2.77 Å, 5 Ag (2 at 2.89, 2 at 3.20 and 1 at 3.49 Å) and 3 Sr (1 at 3.29 and 2 at 3.30 Å)"}, "lowest_mixture_of_other_formulas": [{"formula": "Li8Ag5", "space_group": "I-43m", "share_of_atoms": 0.542, "formation_energy_eV_per_atom": -0.155, "structure_is_from": "the Materials Project"}, {"formula": "SrAg", "space_group": "Pnma", "share_of_atoms": 0.333, "formation_energy_eV_per_atom": -0.289, "structure_is_from": "the Materials Project"}, {"formula": "Li2Ag", "space_group": "Cmcm", "share_of_atoms": 0.125, "formation_energy_eV_per_atom": -0.14, "structure_is_by_analogy": true}], "energy_above_that_mixture_meV_per_atom": 12}, "notes_on_the_results": {"notes": ["The relaxed crystal is itself among the listed phases, one from Alexandria.", "No lower state came from starting with parallel spins."]}, "run_times": {"relaxation_and_ground_state": ["The learned potential PET-MAD, first guess at the structure, which DFT may not use (12 atoms): 15 s on 4 vCPUs (AMD EPYC).", "r²SCAN single point, 4 runs (12 atoms): from 14 s (120 k-points, light settings) to 33 s (40 k-points, spin-polarised) on 4 vCPUs, summing to 93 s.", "r²SCAN single point (12 atoms, 360 k-points): 13 s on 16 vCPUs (Intel Xeon).", "r²SCAN relaxation (12 atoms, 168 k-points, 6 steps): 10 s on 16 vCPUs (Intel Xeon).", "r²SCAN single point with band energies (12 atoms, 180 k-points, bands at 177 k-points): 16 s on 16 vCPUs (Intel Xeon).", "Together these used 18 vCPU-minutes."]}}